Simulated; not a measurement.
{"formula": "Ba3CaTa2O9", "space_group": "P-3m1", "property": "band gap under pressure", "method": {"name": "r²SCAN, from cells of slightly less and more volume with the shape and atoms relaxed, at 0 K", "program": "dft", "known_error": "In our tests of r²SCAN on nine mostly stiff crystals without moments, the gap's dE/d ln V was on average 1.0 eV from the measured one and its dE/dP 7 meV per GPa, though a soft crystal's error per GPa can be many times that."}, "notes": ["The slopes leave out spin–orbit coupling, which can change them.", "The remaining notes are on the crystal's structure and ground state.", "In a wide-gap oxide of Ti, V, Nb, Ta, Mo or W, the gap in r²SCAN is typically 0 to 15% below the measured edge of absorption, by our tests."], "caution": "Some of these results are doubtful; see the notes after them.", "structure": {"cell": {"a": 5.908, "c": 7.298}, "sites": [["Ba", "1a", 0, 0, 0], ["Ba", "2d", "1/3", "2/3", 0.3324], ["Ca", "1b", 0, 0, 0.5], ["Ta", "2d", "1/3", "2/3", 0.8316], ["O", "3e", 0.5, 0, 0], ["O", "6i", 0.1772, 0.8228, 0.687]], "relaxed_in": "r²SCAN", "starting_structure": "a calculated one from the Materials Project"}, "values": {"gap_slope_with_pressure_meV_per_GPa": 7.1, "gap_slope_with_log_volume_eV": -0.96, "least_direct_gap_slope_with_log_volume_eV": null, "hydrostatic_bulk_modulus_GPa": 136}, "ground_state": {"method": "r²SCAN", "program": "dft", "energy_above_hull_meV_per_atom": 0, "band_gap_eV": 3.86, "band_gap_with_spin_orbit_eV": 3.78, "magnetic_order": "none"}, "notes_on_the_results": {"notes": ["With 2% less and more volume (steps of 0.02 in ln V), and the shape and atoms relaxed, the pressure changes by +2.87 and −2.57 GPa, which is a bulk modulus of 136 GPa. Each 1% of volume changes a by 0.32% and c by 0.36%.", "The r²SCAN gap changes by +20 meV when squeezed and by −19 meV when stretched, so dE/d ln V is −0.96 eV and dE/dP is 7.1 meV per GPa.", "The least direct gap changes by +22 meV when squeezed and by −39 meV when stretched. Those make no single slope. The squeezed side alone gives a dE/d ln V of −1.11 eV and the stretched side −1.97, and neither counts as a result.", "A slope of under 1 eV in the volume is within the method's error, so even its sign is unsure."]}, "run_times": {"this_property": ["r²SCAN relaxation in a fixed cell, 5 runs (15 atoms, 240 k-points): from 7 s (1 step) to 15 s (6 steps) on 16 vCPUs (AMD EPYC), summing to 59 s.", "r²SCAN single point with band energies, 3 runs (15 atoms, bands at 36 k-points): from 10 s (48 k-points) to 13 s (4×4×4 k-mesh) on 4 vCPUs (AMD EPYC), summing to 34 s.", "Together these used 18 vCPU-minutes."]}}